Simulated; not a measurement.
{"formula": "Li6NBr3", "space_group": "Ibca", "property": "point defect", "of": {"defect": "N on Br's site", "site": ["Br", "8e", 0, 0.25, 0.1368]}, "method": {"name": "HSE06 supercell at one k-point, with the atoms held where r²SCAN left them after a search in PBEsol, and corrected for its size", "program": "VASP 6.6.1, with our DFT code for the band gap and the permittivities, and pydefect 0.10.1 for the correction"}, "notes": ["Each charge's spin was chosen at a k-point that splits degenerate levels, and in PBEsol unless another came close there, so a higher one may be the true one. Only the nearest neighbours are listed, so longer bonds may be left out.", "The remaining notes are on the crystal's structure and ground state.", "The gap in r²SCAN is typically 20 to 30% too narrow, by our tests."], "caution": "Some of these results are doubtful; see the notes after them.", "structure": {"cell": {"a": 11.409, "b": 11.508, "c": 22.569}, "sites": [["Li", "16f", 0.0649, 0.1058, 0.0578], ["Li", "16f", 0.1066, 0.1114, 0.4646], ["Li", "16f", 0.1123, 0.0667, 0.9465], ["Li", "16f", 0.1358, 0.142, 0.2191], ["Li", "16f", 0.1462, 0.1792, 0.8067], ["Li", "16f", 0.1839, 0.1442, 0.6934], ["N", "8a", 0, 0, 0], ["N", "8b", 0.25, 0.25, 0.25], ["Br", "8c", 0.4713, 0, 0.25], ["Br", "8d", 0.25, 0.2306, 0], ["Br", "8e", 0, 0.25, 0.1368], ["Br", "8e", 0, 0.25, 0.3857], ["Br", "16f", 0.231, 0.0102, 0.127]], "relaxed_in": "r²SCAN", "starting_structure": "a calculated one from the Materials Project"}, "values": {"host_band_gap_eV": 3.49, "stable_charges": [0, -1, -2], "further_charges_may_be_stable": true, "transition_levels": [{"charges": "0/-1", "above_valence_band_eV": 0.8, "below_conduction_band_eV": 2.68}, {"charges": "-1/-2", "above_valence_band_eV": 2.39, "below_conduction_band_eV": 1.1}]}, "ground_state": {"method": "r²SCAN", "program": "our DFT code", "energy_above_hull_meV_per_atom": 8, "magnetic_order": "none"}, "notes_on_the_results": {"notes": ["Charges from 0 to −2 were calculated, in a supercell of 80 atoms whose images lie 11.4 Å apart. There, at one mean-value k-point, away from Γ, VASP relaxed twelve defect structures with PBEsol, and then, with r²SCAN, the best at each charge that the defect held. A relaxation stops, often at its first step in the second functional, once it is predicted to gain under 4 meV more in the first or 8 meV in the second, and that gain is counted. One that runs out of steps may have up to 50 meV left. The size correction (after Kumagai and Oba) uses a static permittivity of 8.0 to 8.2 by axis. Of three sites it is on the one that is lowest at a charge of −2, by 0.08 and 0.17 eV in PBEsol. Its other charges were started only there, and on another site its levels may differ. Of the five sites that Br has, only three were calculated.", "VASP then ran HSE06 on three of the defect's structures and on the perfect cell, with the atoms held. Those are the states that were stable in r²SCAN or might become so, and the hybrid hasn't tested any other charge. The valence-band top is the perfect cell's highest level, moved by r²SCAN's step from its k-point to the true top, and the gap of 3.5 eV is HSE06's by our DFT code.", "As the Fermi level rises through the gap, the defect's charge goes from 0 to −1, then −2. (0/−1) lies 0.80 eV above the valence-band top and 2.68 eV below the conduction-band bottom. (−1/−2) lies 2.39 eV above the valence-band top and 1.10 eV below the conduction-band bottom. No positive state was found to be stable in the gap.", "Counting from the valence-band top, the study from r²SCAN's energies, in the same gap, has (0/−1) at 1.04 eV; (−1/−2) at 2.43 eV.", "At a charge of −2, it has 6 Li at 1.97 to 2.03 Å, where Br had 6 Li at 2.55 to 2.74 Å, and 6 Li atoms have moved 0.6 to 0.7 Å towards the defect's site. At a charge of −1, with one unpaired electron and 84% of the atoms' spin on one N, it has 6 Li at 2.11 to 2.17 Å, where Br had 6 Li at 2.55 to 2.74 Å. At a charge of 0, with two unpaired electrons and 59% of the atoms' spin on one N, it has 6 Li at 2.13 to 2.27 Å, where Br had 6 Li at 2.55 to 2.74 Å, and lies 0.3 Å off the site.", "At a charge of 0 at least one starting structure didn't settle, or rearranged the whole cell, and is left out. No run was made at a positive charge, since the search stops where PBEsol shows no level of the defect's own for more holes, so such a state isn't ruled out.", "HSE06 often makes so wide a gap too narrow, by a few tenths of an eV or, in the widest, by over 2 eV, so levels may lie further from one edge or both than is given, and one just inside the true gap may be missed."], "on_the_method": {"known_error": "This sort of defect wasn't checked systematically, but donors' levels deeper than 0.1 eV were 0.3 eV from measured ones on average, and anion vacancies' 0.5 eV."}}, "run_times": {"this_property": ["Our DFT code, r²SCAN single point (80 atoms, 9 k-points): 12 s on 16 vCPUs (AMD EPYC).", "Our DFT code, HSE06 single point (80 atoms, 4 k-points): 5.3 min on 32 vCPUs (AMD EPYC).", "Our DFT code, r²SCAN single point with band energies (80 atoms, 16 k-points, bands at 4 k-points): 20 s on 16 vCPUs (AMD EPYC).", "Our DFT code, r²SCAN DFPT Γ-point phonons, permittivity and Born charges with their ground state (80 atoms, 16 k-points, further k-points of its own for the field's response): 9.6 min on 16 vCPUs (AMD EPYC).", "pydefect, finite-size charge corrections, 12 runs: 2 to 4 s each on 4 vCPUs (AMD EPYC), summing to 32 s.", "Its runs, timed or not, include those on the perfect crystal, and the semilocal search for the defect's structures."]}}